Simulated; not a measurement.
{"formula": "KCe2Br6", "space_group": "C2/m", "property": "electric field gradients and quadrupole couplings", "method": {"name": "r²SCAN+U (U = 1 eV on Ce)", "program": "dft", "known_error": "In our tests on 74 crystals, none a known magnet or with a U, 83 quadrupole couplings lay typically 10% from the measured ones, but small ones can be far off, and in four salts with nearly degenerate d orbitals Fe's Mössbauer splittings were mostly 1.6 to 3 times too large."}, "notes": ["The gradients are for atoms at rest. Vzz is the tensor's principal value of largest size. A coupling is the size of eQVzz/h, for the isotope's tabulated quadrupole moment Q (Stone, IAEA, INDC(NDS)-0833, 2021). A site's number counts its element's sites in the structure's order.", "Spin–orbit coupling is left out, which can move the gradients at and beside Ce. In our tests it moved some heavy elements' by next to nothing, and Bi's in Bi₂Se₃ by over half.", "The gradients are those of the magnetic state, whose order, uneven filling of the orbitals or slight distortion can give a site a gradient or an asymmetry that the structure's symmetry forbids. Where it makes a site's atoms differ, the largest is given. An NQR line leaves out the hyperfine field of that order, which would split it.", "The remaining notes are on the crystal's structure and ground state.", "In our tests on UO₂, CeO₂ and CeF₃, the gap in r²SCAN+U was about 1 to 3 eV too narrow (against the measured gaps in Chen and Kaltsoyannis, J. Phys. Chem. C 126, 11426, 2022; Lukens et al., Chemical Science, 2023; and Itoh et al., Journal of Luminescence, 2009).", "r²SCAN+U can choose the wrong magnetic order, or give one to a crystal that really has none."], "caution": "The crystal's structure or ground state is in some doubt; see the notes after the results.", "structure": {"cell": {"a": 7.808, "b": 13.443, "c": 6.937, "beta": 90.26}, "sites": [["K", "2a", 0, 0, 0], ["Ce", "4h", 0, 0.3365, 0.5], ["Br", "4i", 0.3582, 0, 0.7443], ["Br", "8j", 0.1786, 0.1804, 0.2603]], "relaxed_in": "r²SCAN+U (U = 1 eV on Ce)", "starting_structure": "a calculated one from the Alexandria database"}, "values": {"sites": {"K": {"Vzz_1e21_V_per_m2": 0.195, "asymmetry": 0.19, "isotope": "39K", "quadrupole_coupling_size_MHz": 0.285, "highest_NQR_line_MHz": 0.143}, "Ce": {"Vzz_1e21_V_per_m2": null}, "Br1": {"Vzz_1e21_V_per_m2": -6.27, "asymmetry": 0.17, "Vzz_axis": "at 83° to its shortest bond (to Ce)", "isotope": "79Br", "quadrupole_coupling_size_MHz": 46.8, "highest_NQR_line_MHz": 23.5}, "Br2": {"Vzz_1e21_V_per_m2": -7.02, "asymmetry": 0.03, "Vzz_axis": "at 84° to its shortest bond (to Ce)", "isotope": "79Br", "quadrupole_coupling_size_MHz": 52.4, "highest_NQR_line_MHz": 26.2}}}, "ground_state": {"method": "r²SCAN+U", "program": "dft", "energy_above_hull_meV_per_atom": 32, "magnetic_order": "ferromagnetic", "kind_of_order_is_decided_in_this_method": false}, "notes_on_the_results": {"notes": ["In 10²¹ V/m², Vzz comes out as +5.34 (asymmetry 0.40) at Ce. That isn't given as a value, since the f shell may be partly filled, and this calculation can't be relied on for which of its orbitals are filled.", "By Löwdin's projections, Br1's p orbital along the axis of Vzz holds 1.88 electrons, and the two across it 1.80 each on average; Br2's p orbital along the axis of Vzz holds 1.89 electrons, and the two across it 1.81 each on average. These counts move charge from anions to cations, so they compare only between sites with like neighbours, and to about 0.03 electron. In our tests an imbalance of under 0.2 electron followed the gradient poorly.", "The remaining notes are on the crystal's structure and ground state.", "The crystal's structure is within 0.1 Å of space group P-31m.", "The crystal's relaxation began in space group C2/c with 18 atoms in the primitive cell, and ended within 0.03 Å of the higher symmetry of space group C2/m.", "The magnetic order is undecided, since the lowest states are too close to rank with confidence.", "The electrons with a U may settle in several states, and this is the lowest that a search found in this cell."]}, "run_times": {"this_property": ["r²SCAN+U single point with electric field gradients (18 atoms, 96 k-points, spin-polarised): 3.0 min on 16 vCPUs (Intel Xeon).", "r²SCAN+U single point (18 atoms, 96 k-points, spin-polarised): 4.2 min on 16 vCPUs (Intel Xeon).", "Together these used 1.9 vCPU-hours."]}}